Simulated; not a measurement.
{"title": "HCl breaking the Si–Si dimer bond of (*Si)₂(*SiH)SiH, on Si(100)-(2×1), with one H on each dimer atom (doped with As)", "sort": "cleavage of a dimer bond", "process": "chemical etching, by neutral molecules or atoms in a vacuum, with no ions, light or solvent", "equation": "(*Si)₂(*SiH)SiH + HCl(g) → (*Si)₂SiHCl + *SiH₂", "notation": "A star marks an atom that is bound to the rest of the solid, a dot a dangling bond, and (g) one molecule or atom in the gas.", "surface": "Si(100)-(2×1), with one H on each dimer atom. As took the place of one Si atom below the surface, two bonds from the reacting atom. The cell is neutral.", "molecules": ["HCl, hydrogen chloride"], "series": [{"series": "A molecule breaks one of a surface atom's bonds (the proton's relay: none; the surface: Si(100)-(2×1), with one H on each dimer atom; the site: 1; the bond: to *SiH (a dimer bond); the atom's end groups: H; the atom's bonds to the solid: 3; the dopant: As)", "what_changes": "the etchant", "here": "HCl"}, {"series": "A molecule breaks one of a surface atom's bonds (the etchant: HCl; the proton's relay: none; the surface: Si(100)-(2×1), with one H on each dimer atom; the site: 1; the atom's end groups: H; the atom's bonds to the solid: 3; the dopant: As; the kind of bond: one to the solid)", "what_changes": "the bond", "here": "to *SiH (a dimer bond)"}, {"series": "A molecule breaks one of a surface atom's bonds (the etchant: HCl; the proton's relay: none; the surface: Si(100)-(2×1), with one H on each dimer atom; the site: 1; the bond: to *SiH (a dimer bond); the atom's end groups: H; the atom's bonds to the solid: 3)", "what_changes": "the dopant", "here": "As"}], "method": {"slab": "The slab was cut from the bulk crystal, with 7 atomic layers and an H-capped back. The lowest 2 layers and their H are held. For this record DFT relaxed all but the 32 held atoms of the slab's 80 (Si₅₅AsH₂₄), in a periodic cell of 10.87 by 10.87 Å at 90° (1.18 nm²) that is 27.5 Å high. The cell's sides and the held atoms' places were set beforehand, with our DFT code, another plane-wave PAW code.", "dft": "Plane-wave PAW DFT in VASP 6.6.1, with a cutoff of 500 eV, a 2×2 mesh of k-points shifted from Γ by 0.5 and 0.5 of a step, Gaussian smearing of 0.01 eV and a dipole correction. Each gas is one molecule in a box, at the same cutoff. The PAW datasets are VASP's As_GW, Cl_h, H_GW and Si, whose projectors are applied in real space on slabs. Structures were converged on r²SCAN+rVV10's own forces, to 0.03 eV/Å unless a doubt says otherwise, by our optimiser, in which a learned potential only chooses the next point. Each energy is then a single point from a fresh start, with its total moment held at a whole number. Where a closed shell on a slab had orbitals that polarise easily, or a narrow gap, a start with opposed moments was tried too, and a triplet if that won, if the gap was narrow or, in r²SCAN+rVV10, if one atom had filled and empty levels close together. A molecule with a small gap was tried at other total moments. Other methods began from r²SCAN+rVV10's moments, and on a slab kept an open shell's total. The lowest state is given, and that search can miss a lower one. The values in HSE06-D3(BJ), rev-vdW-DF2 and RPBE are such single points on r²SCAN+rVV10's structures, and not those methods' own minima or saddles. RPBE has no dispersion term, so can put a state that dispersion binds, as it does a large adsorbed molecule, far too high. Short launches in RPBE start each run, seed its spins, and print the charges of r²SCAN+rVV10's orbitals, which they then hold still. Their energies and forces, of which VASP can warn, aren't used. HSE06's exact exchange is on VASP's coarser grid (PRECFOCK = Fast), which by an estimate puts about 1% of such cases off by 0.02 to 0.05 eV, or over 10% of a small value.", "search": "Paths were searched with the potential PET-MAD (PET-MAD-S 1.6, learned from r²SCAN without spin), with D3(BJ) added. From 1 choice of reacting atoms it relaxed 109 poses with the bonds half made, tried to climb from 15 of them to saddles, and drove the bonds from 10 other starts, and found 10 paths, repeats included. 2 of the lowest paths were then tried in DFT. The record gives one that runs downhill from the gas if there is one, and otherwise the lowest, preferring those without side reactions. Each saddle has a negative curvature in DFT, and was followed down on both sides. A lower path, or another reaction altogether, may exist. Any barrier between the gas and the path's start wasn't searched for in DFT. Beside those counts, a second search from 32 new starts, with another learned potential, offered DFT one further path. The path that is given came from it. The lowest product was also sought by a second search, from new starts.", "zero_point_terms": "They are harmonic, from the vibrations of 10 atoms at and around the reacting bonds, with all the others held. DFT's are from central differences of 0.03 Å, which soften the turning of an X–H, so that a free H₂'s or HF's reads up to about 200i cm⁻¹. "}, "known_errors": ["Where 17 saddles from the same search were set against experiments, mostly for small molecules on silicon and metals, r²SCAN+rVV10's energy from the gas was off by 0.38 eV on average (70% of their mean size), and too low in 16. Against seven measured activation energies of eliminations from silanes, halodisilanes and germanes in the gas, r²SCAN+rVV10 with zero-point terms was off by 0.18 eV on average (8%), and missed our mark on the changes between like reactions (0.28 eV off, or about 100% of their mean size). On those molecules ωB97M-V (7%) and CCSD(T) (5%) met our marks. The highest step of one atom's removal didn't predict the measured activation energies of eight whole etches of Si and SiO₂, and missed our mark. Three of those, all by halogens or their atoms, had a stage for which no path to a stable product was found, and the other five were off by 0.8 eV on average (about 80%). These checks, and any counts of repeated searches, are from calculations in our DFT code, another code. The quickest 26 of 28 steps that were searched afresh in both codes had the same sort of outcome, though in one a search found only a part of the path. Their r²SCAN+rVV10 barriers and other energies differed by a mean 0.018 eV (under 2%), and by at most 0.05 eV but for two reaction energies (0.13 and 0.28 eV), whose searches probably found different products. The other 2 weren't compared.", "In a random 44 steps with a whole barrier, a harder search from another seed moved that by a mean 0.04 eV (3%), and lowered no highest saddle by over 0.05 eV, but in two it found only a barrier 0.3 or 0.5 eV (5 or 48%) higher. Of eight with a partial or stray path, it lowered one by 1.05 eV (75% of those barriers' mean). Of 11 with no barrier, it gave a saddle in one. ", "Energies are electronic ones, extrapolated to no smearing, with no zero-point, thermal or entropy terms and no spin–orbit coupling. They hold for this slab and coverage, and the slab's size wasn't varied for this case.", "One dopant atom in so small a slab is very heavy doping (about 2% of its Si atoms), with no depletion layer. Where its carrier leaves the band for the reacting site, the k-mesh is coarse: in our DFT code a finer one lowered two such barriers on B-doped Si by 0.09 eV (6%). "], "doubts": ["This is the flat monohydride, whereas a wafer that was last cleaned in HF is rougher and richer in H.", "Some of these results are doubtful; see the notes after them."], "reacting_bonds": {"mechanism_searched": "The reacting Si atom gains Cl, and the Si atom from which it parts gains H.", "site_and_mechanism": "directly", "bonds_to_form": ["Si49–Cl81", "Si52–H82"], "bonds_to_break": ["Cl81–H82", "Si49–Si52"]}, "outcome": "One saddle was found on the path.", "values": [{"quantity": "barrier", "definition": "The energy of the saddle less that of the path's start.", "eV": {"r²SCAN+rVV10": 1.2, "HSE06-D3(BJ)": 1.3, "rev-vdW-DF2": 1.1, "RPBE": 1.29}, "agreement": "The slab's 3 methods with dispersion span 0.20 eV, or 17% of r²SCAN+rVV10's value.", "zero_point_term_to_add_eV": {"r²SCAN+rVV10": -0.13}}, {"quantity": "saddle's energy from the gas", "definition": "The energy of the saddle less that of the reactants apart. It's negative where the saddle lies below the gas's level.", "eV": {"r²SCAN+rVV10": 1.05, "HSE06-D3(BJ)": 1.12, "rev-vdW-DF2": 0.95, "RPBE": 1.36}, "agreement": "The slab's 3 methods with dispersion agree on the sign, and span 0.17 eV, or 16% of r²SCAN+rVV10's value. RPBE, without dispersion, has the same sign as r²SCAN+rVV10.", "zero_point_term_to_add_eV": {"r²SCAN+rVV10": -0.11}}, {"quantity": "reverse barrier", "definition": "The energy of the saddle less that of the path's end.", "eV": {"r²SCAN+rVV10": 1.88, "HSE06-D3(BJ)": 1.92, "rev-vdW-DF2": 1.74, "RPBE": 1.67}, "agreement": "The slab's 3 methods with dispersion span 0.18 eV, or 10% of r²SCAN+rVV10's value.", "zero_point_term_to_add_eV": {"r²SCAN+rVV10": -0.18}}, {"quantity": "largest rise", "definition": "Each method's own largest rise from one state to a later one, between the reactants and the products, among the states that it calculated. In r²SCAN+rVV10 it's from the path's start to the saddle.", "eV": {"r²SCAN+rVV10": 1.2, "HSE06-D3(BJ)": 1.3, "rev-vdW-DF2": 1.1, "RPBE": 1.36}, "agreement": "The slab's 3 methods with dispersion span 0.20 eV, or 17% of r²SCAN+rVV10's value.", "zero_point_term_to_add_eV": {"r²SCAN+rVV10": -0.13}}, {"quantity": "adsorption energy", "definition": "The energy of the path's start less that of the reactants apart. It's negative where the gas binds, before it reacts. Only places near the reacting sites were searched.", "eV": {"r²SCAN+rVV10": -0.15, "HSE06-D3(BJ)": -0.18, "rev-vdW-DF2": -0.15, "RPBE": 0.07}, "agreement": "The slab's 3 methods with dispersion agree on the sign, and span 0.03 eV, or 20% of r²SCAN+rVV10's value. RPBE, without dispersion, has the opposite sign to r²SCAN+rVV10.", "zero_point_term_to_add_eV": {"r²SCAN+rVV10": 0.02}}, {"quantity": "reaction energy", "definition": "The energy of the path's end less that of the reactants apart. It's negative where the step releases energy. The product is the minimum in which this path ends, and may not be the lowest.", "eV": {"r²SCAN+rVV10": -0.83, "HSE06-D3(BJ)": -0.81, "rev-vdW-DF2": -0.79, "RPBE": -0.31}, "agreement": "The slab's 3 methods with dispersion agree on the sign, and span 0.04 eV, or 5% of r²SCAN+rVV10's value. RPBE, without dispersion, has the same sign as r²SCAN+rVV10.", "zero_point_term_to_add_eV": {"r²SCAN+rVV10": 0.07}}], "notes": ["A separate search over sites and conformers found no product of this equation alone that lies more than 0.05 eV below this path's.", "HSE06-D3(BJ)'s values, and any that build on them, are less sure for the surface before the step, the path's start and the path's end, where r²SCAN+rVV10's gap is under 0.3 eV, since exact exchange on so few k-points can open a false gap."], "states": {"about": "All of these are r²SCAN+rVV10's, unless a key names another method. An atom's number is its place in the cell, and a bonded neighbour is any atom within about 1.3 times the sum of the covalent radii, which at a saddle can be a mere contact. Energies count from the surface before the step, with any arriving gas far away. An imaginary wavenumber is from DFT's curvature along a direction that the optimiser's model gave, so its size is roughly a lower limit. Stiff vibrations are the harmonic ones above 1300 cm⁻¹, of the atoms around the reacting bonds alone. An atom's moment is that within its Voronoi cell. A slab's gap and edges are those of the whole thin slab at its k-points, surface states and underside included, so they aren't the material's own. Those points omit Γ, so they can overstate even the slab's gap, and serve only to compare states. Where a molecule has no bound empty level, its LUMO is a state of its box. The dipole is the whole cell's, and is positive where its positive end is on top. Bader's charges are left out where their basins were doubtful, and on a slab with covalent bonds between like atoms, where their signs can mislead. Hirshfeld's are on another scale, and are usually several times smaller. ", "in_order": [{"state": "the surface before the step", "is": "a minimum", "lengths_Å": {"Si49–Si52": 2.4}, "stiff_vibrations_per_cm": [2153, 2160], "bonded_neighbours_Å": {"Si49": "H73 1.49, Si48 2.34, Si41 2.35, Si52 2.40", "Si52": "H76 1.49, Si43 2.34, Si44 2.35, Si49 2.40"}, "hirshfeld_charges_e": {"Si49": 0.07, "Si52": 0.07}, "moments_muB": {"cell": 1.0}, "gap_eV": {"r²SCAN+rVV10": 0.0, "HSE06-D3(BJ)": 0.0}, "dipole_e_Å": 0.07}, {"state": "the arriving gas", "is": "a molecule of HCl", "lengths_Å": {"Cl81–H82": 1.28}, "stiff_vibrations_per_cm": [2979], "bonded_neighbours_Å": {"Cl81": "H82 1.28", "H82": "Cl81 1.28"}, "hirshfeld_charges_e": {"Cl81": -0.11, "H82": 0.11}, "homo_lumo_gap_eV": {"r²SCAN+rVV10": 7.79, "HSE06-D3(BJ)": 8.3}}, {"state": "the path's start", "is": "a minimum", "energy_eV": -0.15, "lengths_Å": {"Si49–Cl81": 4.14, "Si52–H82": 2.88, "Cl81–H82": 1.29, "Si49–Si52": 2.4}, "stiff_vibrations_per_cm": [2097, 2166, 2830], "bonded_neighbours_Å": {"Si49": "H73 1.49, Si48 2.34, Si41 2.35, Si52 2.40", "Si52": "H76 1.50, Si43 2.34, Si44 2.35, Si49 2.40", "Cl81": "H82 1.29", "H82": "Cl81 1.29"}, "hirshfeld_charges_e": {"Si49": 0.06, "Si52": 0.06, "Cl81": -0.08, "H82": 0.08}, "moments_muB": {"cell": 1.0}, "gap_eV": {"r²SCAN+rVV10": 0.0, "HSE06-D3(BJ)": 0.0}, "dipole_e_Å": -0.08}, {"state": "the saddle", "is": "a saddle", "energy_eV": 1.05, "lengths_Å": {"Si49–Cl81": 3.09, "Si52–H82": 1.76, "Cl81–H82": 1.57, "Si49–Si52": 3.26}, "angles_deg": {"H82–Cl81–Si49": 59, "Si52–Si49–Cl81": 62, "Cl81–H82–Si52": 163, "Si49–Si52–H82": 54}, "imaginary_wavenumber_per_cm": 545, "stiff_vibrations_per_cm": [2038, 2161], "bonded_neighbours_Å": {"Si49": "H73 1.49, Si41 2.33, Si48 2.33", "Si52": "H76 1.51, H82 1.76, Si44 2.35, Si43 2.35", "Cl81": "H82 1.57", "H82": "Cl81 1.57, Si52 1.76"}, "hirshfeld_charges_e": {"Si49": 0.09, "Si52": 0.03, "Cl81": -0.2, "H82": -0.02}, "moments_muB": {"cell": 1.0, "Si49": 0.46}, "gap_eV": {"r²SCAN+rVV10": 0.79, "HSE06-D3(BJ)": 1.15}, "dipole_e_Å": -0.59}, {"state": "the path's end", "is": "a minimum", "energy_eV": -0.83, "lengths_Å": {"Si49–Cl81": 2.07, "Si52–H82": 1.48, "Cl81–H82": 2.69, "Si49–Si52": 4.3}, "stiff_vibrations_per_cm": [2158, 2160, 2239], "bonded_neighbours_Å": {"Si49": "H73 1.49, Cl81 2.07, Si48 2.34, Si41 2.34", "Si52": "H82 1.48, H76 1.49, Si43 2.34, Si44 2.34", "Cl81": "Si49 2.07", "H82": "Si52 1.48"}, "hirshfeld_charges_e": {"Si49": 0.15, "Si52": 0.12, "Cl81": -0.09, "H82": -0.08}, "moments_muB": {"cell": 1.0}, "gap_eV": {"r²SCAN+rVV10": 0.0, "HSE06-D3(BJ)": 0.05}, "dipole_e_Å": -0.04}]}, "structures": {"about": "Positions in Å of the reacting groups and the atoms that hold them, with the vacuum along +z. The minima and saddles are r²SCAN+rVV10's. The slab is periodic in its plane, so two bonded atoms may be printed a cell apart.", "the path's start": "Si41 4.14 6.74 13.70; Si43 3.99 1.42 13.70; Si44 6.75 4.14 13.69; Si48 1.43 3.99 13.71; Si49 3.22 4.93 14.88; Si52 4.92 3.23 14.86; H73 2.90 5.35 16.28; H76 5.36 2.89 16.25; Cl81 2.97 2.65 18.33; H82 3.98 2.79 17.54", "the saddle": "Si41 4.10 6.76 13.75; Si43 4.05 1.43 13.77; Si44 6.73 4.09 13.77; Si48 1.42 4.02 13.78; Si49 2.98 5.19 15.06; Si52 5.28 2.87 15.15; H73 2.36 5.99 16.15; H76 6.32 1.96 15.76; Cl81 2.87 3.14 17.38; H82 4.11 3.22 16.43", "the path's end": "Si41 4.12 6.81 13.71; Si43 4.03 1.39 13.70; Si44 6.80 4.10 13.71; Si48 1.39 4.01 13.71; Si49 2.51 5.65 14.95; Si52 5.55 2.60 15.00; H73 1.49 6.71 15.20; H76 6.57 1.63 15.48; Cl81 3.13 5.11 16.86; H82 4.94 3.24 16.19"}, "notes_on_the_results": {"doubts": ["In the surface before the step, the path's start and the path's end the slab has no gap over its k-points, as where a carrier spreads through it, so its total moment is only the one that was imposed. "]}, "run_times": ["r²SCAN+rVV10 relaxation in VASP, with the learned potential PET-MAD choosing the steps (80 atoms): 327 s on 16 vCPUs (AMD EPYC).", "r²SCAN+rVV10 single point in VASP, after a rough start in RPBE, 9 runs (80 to 82 atoms): 361 to 513 s each on 32 vCPUs (AMD EPYC, Intel Xeon).", "search for the step's paths with the learned potential PET-MAD and D3(BJ) (82 atoms): 2,044 s on 16 vCPUs (AMD EPYC).", "starts for a second search with the learned potential PET-MAD and D3(BJ) (82 atoms): 246 s on 8 vCPUs (AMD EPYC).", "searches for saddles and their ends with a learned potential, and not DFT (82 atoms): 92 s on one shared H100.", "single points on a second search's paths with the learned potential PET-MAD and D3(BJ) (82 atoms): 35 s on 4 vCPUs (AMD EPYC).", "r²SCAN+rVV10 relaxation in VASP, with the learned potential PET-MAD choosing the steps, 5 runs (80 to 82 atoms): 428 to 1,022 s each on 32 vCPUs (AMD EPYC).", "r²SCAN+rVV10 relaxation of a molecule in VASP, with the learned potential PET-MAD choosing the steps (2 atoms): 57 s on 8 vCPUs (AMD EPYC).", "r²SCAN+rVV10 single point of a molecule in VASP, after a rough start in RPBE (2 atoms): 91 s on 8 vCPUs (AMD EPYC).", "r²SCAN+rVV10 search for saddles and their ends in VASP, with the learned potential PET-MAD choosing the steps (82 atoms): 6,727 s on 32 vCPUs (AMD EPYC).", "search for the lowest product with the learned potential PET-MAD and D3(BJ) (82 atoms): 242 s on 16 vCPUs (AMD EPYC).", "first guesses at the step's saddles with the learned potential PET-MAD and D3(BJ) (82 atoms): 329 s on 16 vCPUs (AMD EPYC).", "relaxations with a learned potential, and not DFT (82 atoms): 41 s on one shared H100.", "checks of the proposed structures with the learned potential PET-MAD and D3(BJ) (82 atoms): 26 s on 8 vCPUs (AMD EPYC).", "rev-vdW-DF2 single point of a molecule in VASP, after a rough start in RPBE (2 atoms): 48 s on 8 vCPUs (AMD EPYC).", "RPBE single point of a molecule in VASP, after a rough start in RPBE (2 atoms): 26 s on 8 vCPUs (AMD EPYC).", "HSE06-D3(BJ) single point of a molecule in VASP, after a rough start in RPBE (2 atoms): 37 s on 8 vCPUs (AMD EPYC).", "rev-vdW-DF2 single point in VASP, after a rough start in RPBE, 4 runs (80 to 82 atoms): 226 to 286 s each on 32 vCPUs (AMD EPYC).", "RPBE single point in VASP, after a rough start in RPBE, 4 runs (80 to 82 atoms): 191 to 304 s each on 32 vCPUs (AMD EPYC).", "HSE06-D3(BJ) single point in VASP, after a rough start in RPBE, 4 runs (80 to 82 atoms): 1,127 to 1,684 s each on 32 vCPUs (AMD EPYC, Intel Xeon).", "r²SCAN+rVV10 force constants by finite differences in VASP, 4 runs (80 to 82 atoms): 6,137 to 8,581 s each on 32 vCPUs (AMD EPYC).", "r²SCAN+rVV10 force constants by finite differences in VASP (2 atoms): 359 s on 8 vCPUs (AMD EPYC)."]}